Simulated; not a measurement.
{"formula": "Ni2O(SO4)", "space_group": "I4_1/amd", "property": "magnetic ordering temperature, exchange couplings and magnons", "method": {"name": "r²SCAN+U (U = 2.4 eV on Ni) fit to collinear orders' energies, with a classical Monte Carlo", "program": "The DFT code and UppASD 6.0.2", "known_error": "On oxides and fluorides with a U it was mostly too low, and came within a quarter of the measured ordering temperature for 7 of 9 in our first test but only 1 of 11 in a second, where it gave 0.1 to 2 times the measured one, and it was far too high for a ferromagnetic iodide."}, "notes": ["These values belong to the calculated collinear order, which may well not be the real one, and another order would have others.", "The couplings are from the energies of collinear orders, with the relaxed crystal held. 13 runs were made, in cells of up to 32 atoms. The k-meshes have 30 to 75 points.", "The model leaves out anisotropy, which can hold a collinear order against a small gain.", "The Curie–Weiss temperature is much rougher than an ordering temperature, and can have the wrong sign where couplings compete.", "A coupling's neighbours are the number of such pairs that an atom of its first site has, on average.", "With the same couplings, quantum spins S would have mean-field and Curie–Weiss temperatures (S + 1)/S times as large as these classical ones.", "With a U the couplings and magnons may still be too strong. Classical spins order too low, which can hide that in the temperature.", "The remaining notes are on the crystal's structure and ground state.", "In our tests on oxides of divalent Mn or Ni, the gap in r²SCAN with a U was mostly too narrow, by up to 1.8 eV.", "r²SCAN+U can choose the wrong magnetic order, or give one to a crystal that really has none."], "caution": "Some of these results are doubtful; see the notes after them.", "values": {"neel_temperature_K": null, "mean_field_temperature_K": null, "curie_weiss_temperature_K": 5.3, "model_keeps_the_order": false, "magnon_bandwidth_meV": null, "mean_spins_with_what_they_induce_μB": {"Ni": 2.0}, "chief_couplings": [{"pair": "Ni–Ni", "distance_Å": 2.71, "neighbours": 2, "spins": "parallel", "J_meV": 2.67}, {"pair": "Ni–Ni", "distance_Å": 3.53, "neighbours": 4, "spins": "opposed", "J_meV": -0.03}, {"pair": "Ni–Ni", "distance_Å": 5.21, "neighbours": 8, "spins": "opposed", "J_meV": 0.12}, {"pair": "Ni–Ni", "distance_Å": 5.42, "neighbours": 2, "spins": "parallel", "J_meV": -0.95}, {"pair": "Ni–Ni", "distance_Å": 5.42, "neighbours": 2, "spins": "parallel", "J_meV": 0.04}, {"pair": "Ni–Ni", "distance_Å": 6.06, "neighbours": 4, "spins": "parallel", "J_meV": -0.04}, {"pair": "Ni–Ni", "distance_Å": 6.47, "neighbours": 4, "spins": "opposed", "J_meV": -0.71}]}, "structure": {"origin_choice": 2, "cell": {"a": 5.422, "c": 11.876}, "sites": [["Ni", "8c", 0, 0, 0], ["S", "4b", 0, 0.25, 0.375], ["O", "4a", 0, 0.75, 0.125], ["O", "16h", 0, 0.0239, 0.3059]], "relaxed_in": "r²SCAN+U (U = 2.4 eV on Ni)", "starting_structure": "a calculated one from the Alexandria database"}, "ground_state": {"method": "r²SCAN+U", "program": "dft", "energy_above_hull_meV_per_atom": 73, "magnetic_order": "antiferromagnetic"}, "notes_on_the_results": {"notes": ["They are fitted to E = −Σ J e·e over pairs of unit vectors, so a positive J favours parallel spins. There are 7 couplings, out to 6.5 Å, which take in those of longer bonds. The fit misses the energies by 0.01 meV per spin, where those energies span 6.2 meV per spin.", "All of one atom's couplings add up to: Ni +5.36 meV. In such a sum each counts as positive where it favours this order. In the model, parallel spins lie 2.0 meV per spin above this order, with the structure held.", "Cooled in UppASD, the model ends in a spiral or canted state, 1.2 meV per spin below this order. That gain is 31.4% of the cooled state's energy. In that state the Ni–Ni pairs at 5.42 Å that are parallel in this order have a mean cosine of +0.03, and the Ni–Ni pairs at 6.47 Å that are opposed in this order have a mean cosine of −0.30.", "In a classical Monte Carlo (UppASD) the cooled state orders at 11 K, against 30 K in mean field. Since that state isn't the collinear order that was calculated, neither of its temperatures is given as a value."]}, "run_times": {"this_property": ["r²SCAN+U single point, 6 runs (spin-polarised): from 11 s (16 atoms, 75 k-points) to 38 s (32 atoms, 36 k-points) on 4 vCPUs (AMD EPYC), summing to 2.5 min.", "r²SCAN+U single point, 7 runs (32 atoms, 30 k-points, spin-polarised): 7 to 20 s each on 16 vCPUs, summing to 90 s.", "UppASD, classical Heisenberg Monte Carlo temperature scan with the model's ground state (4 spins and 52 couplings per cell, supercells of some thousands of spins): 27 s on 16 vCPUs (Intel Xeon).", "Together these used 41 vCPU-minutes."]}}